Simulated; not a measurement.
{"formula": "NaFeNbS3", "space_group": "P2_1/m", "property": "a calculation that gave no result", "of": {"calculation": "a fit to the energies of spin orders", "settings": {"transition": "Néel"}}, "method": {"name": "a fit to the energies of spin orders, for the crystal as relaxed in r²SCAN", "program": "The DFT code for the ground state"}, "notes": ["The remaining notes are on the crystal's structure and ground state.", "r²SCAN's large moments can open a gap in a chalcogenide or pnictide of Fe, Co or Ni that is really a metal, as FeSe is, though a real gap may also be over twice as wide.", "r²SCAN can choose the wrong magnetic order, or give one to a crystal that really has none.", "r²SCAN puts the magnetic metals Cr, Fe and Co too low in energy beside many of their compounds, so this crystal's energy above the hull may be too high."], "caution": "Some of these results are doubtful; see the notes after them.", "structure": {"cell": {"a": 7.493, "b": 3.498, "c": 9.1, "beta": 110.64}, "sites": [["Na", "2e", 0.2409, 0.25, 0.2215], ["Fe", "2e", 0.4164, 0.25, 0.8962], ["Nb", "2e", 0.7986, 0.25, 0.3228], ["S", "2e", 0.4217, 0.25, 0.6496], ["S", "2e", 0.7532, 0.25, 0.0387], ["S", "2e", 0.9396, 0.25, 0.6295]], "relaxed_in": "r²SCAN", "starting_structure": "a calculated one from the Open Quantum Materials Database"}, "ground_state": {"method": "r²SCAN", "program": "dft", "energy_above_hull_meV_per_atom": 29, "magnetic_order": "antiferromagnetic", "kind_of_order_is_decided_in_this_method": false}, "notes_on_the_results": {"notes": ["Those differ slightly, which adds to the error of any difference between the runs, and can by itself fail a check.", "The calculation in r²SCAN gave no ordering temperature. The couplings were to be fitted to the energies of collinear orders. 15 runs were made, in cells of up to 24 atoms, of which 11 are left out, for moments that changed their sizes or directions. The k-meshes have 42 to 84 points. That leaves too few to fix the couplings, so there are no values. Spins that turn over or change size with their order don't follow a Heisenberg model.", "The remaining notes are on the crystal's structure and ground state.", "The magnetic order is undecided, since the lowest states are too close to rank with confidence.", "The gap depends on the order: in r²SCAN and on the same k-points, another state, with a net moment of 2.0 μB per formula unit, has no gap."]}, "run_times": {"this_calculation": ["r²SCAN single point, 6 runs (24 atoms, spin-polarised): from 17 s (56 k-points) to 48 s (48 k-points) on 16 vCPUs (Intel Xeon), summing to 2.6 min.", "r²SCAN single point, 4 runs (12 atoms, 84 k-points, spin-polarised): 16 to 59 s each on 4 vCPUs (Intel Xeon), summing to 2.6 min.", "r²SCAN single point, 4 runs (24 atoms, spin-polarised): from 40 s (42 k-points) to 1.8 min (48 k-points) on 16 vCPUs (Intel Xeon), summing to 4.0 min.", "r²SCAN single point (12 atoms, 84 k-points, spin-polarised): 47 s on 4 vCPUs (Intel Xeon).", "Together these used 2.0 vCPU-hours."]}}